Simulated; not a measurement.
{"series": "elimination from an adsorbed fragment, as the site changes (reaction: SiCl₃* + H* → SiCl₂* + HCl(g); crystal: Si; face: (001)-2×1; cover of the other sites: H; site's atoms: Ge and Ge)", "what_changes": "the site", "about": "These values are gathered from the members' own records, and the series may have further members that aren't given here. A pair of members is compared in the methods that have both. The methods disagree on it if two put it in opposite orders, each by more than any stated margin, and it's otherwise too close to tell if one is within that margin. Signs are counted likewise. A percentage is null where the mean size is within the margin. Agreement between methods doesn't show that they're right.", "quantities": [{"quantity": "the barrier from the lowest earlier minimum on the surface to the saddle, in eV", "methods_and_checks": ["Plane-wave PAW DFT on slabs in the DFT code, with no zero-point terms. A learned potential proposed the structures, r²SCAN+rVV10 converged them, and any other method is a single point on those. This sort of step hasn't been checked against measurements. Where 17 of our saddles' energies from the gas were set against experiments, mostly for small molecules on silicon and metals, r²SCAN+rVV10 was off by 0.38 eV on average (70% of their mean size), and too low in 16. On the same structures the error was 0.30 eV (55%) in rev-vdW-DF2, 0.28 eV (51%) in RPBE. RPBE has no dispersion term, so can put a state that dispersion binds, as it does a large adsorbed molecule, far too high. The methods' agreement is therefore also counted without it. A value “on a cluster” is a hybrid's on the slab, corrected to the named method on a cluster that is cut from it, and so isn't independent of that hybrid's."], "members": [{"member": "at neighbouring atoms of two dimers in one row (Ge–SiCl₃ and Ge–H)", "r²SCAN+rVV10": 2.87, "CCSD(T) on a cluster": 3.26, "HSE06-D3(BJ)": 2.94, "rev-vdW-DF2": 2.54, "RPBE": 2.49, "ωB97M-V on a cluster": 3.29}, {"member": "at the two atoms of one dimer (Ge–SiCl₃ and Ge–H)", "r²SCAN+rVV10": 2.89, "CCSD(T) on a cluster": 3.17, "HSE06-D3(BJ)": 2.85, "rev-vdW-DF2": 2.54, "RPBE": 2.37, "ωB97M-V": 3.16}], "agreement": {"margin": 0.03, "all methods but CCSD(T) on a cluster and RPBE and ωB97M-V on a cluster": {"on_each_member's_sign": {"agree": 2, "disagree": 0}, "on_each_pair's_order": {"agree": 0, "disagree": 0, "too_close_to_tell": 1}}, "all methods": {"on_each_member's_sign": {"agree": 2, "disagree": 0}, "on_each_pair's_order": {"agree": 0, "disagree": 0, "too_close_to_tell": 1}}, "HSE06-D3(BJ) against r²SCAN+rVV10": {"on_each_member's_sign": {"agree": 2, "disagree": 0}, "on_each_pair's_order": {"agree": 0, "disagree": 0, "too_close_to_tell": 1}, "mean_difference": 0.015, "mean_absolute_difference_as_percent_of_the_mean_size": 1.9, "mean_absolute_difference_in_changes_between_members_as_percent_of_their_mean_size": null}, "rev-vdW-DF2 against r²SCAN+rVV10": {"on_each_member's_sign": {"agree": 2, "disagree": 0}, "on_each_pair's_order": {"agree": 0, "disagree": 0, "too_close_to_tell": 1}, "mean_difference": -0.34, "mean_absolute_difference_as_percent_of_the_mean_size": 11.8, "mean_absolute_difference_in_changes_between_members_as_percent_of_their_mean_size": null}, "CCSD(T) on a cluster against r²SCAN+rVV10": {"on_each_member's_sign": {"agree": 2, "disagree": 0}, "on_each_pair's_order": {"agree": 0, "disagree": 0, "too_close_to_tell": 1}, "mean_difference": 0.335, "mean_absolute_difference_as_percent_of_the_mean_size": 11.6, "mean_absolute_difference_in_changes_between_members_as_percent_of_their_mean_size": null}, "RPBE against r²SCAN+rVV10": {"on_each_member's_sign": {"agree": 2, "disagree": 0}, "on_each_pair's_order": {"agree": 0, "disagree": 0, "too_close_to_tell": 1}, "mean_difference": -0.45, "mean_absolute_difference_as_percent_of_the_mean_size": 15.6, "mean_absolute_difference_in_changes_between_members_as_percent_of_their_mean_size": null}}}, {"quantity": "the largest rise on the whole way from the reactants to the products, any desorption included, in eV", "methods_and_checks": ["Plane-wave PAW DFT on slabs in the DFT code, with no zero-point terms. A learned potential proposed the structures, r²SCAN+rVV10 converged them, and any other method is a single point on those. This sort of step hasn't been checked against measurements. Where 17 of our saddles' energies from the gas were set against experiments, mostly for small molecules on silicon and metals, r²SCAN+rVV10 was off by 0.38 eV on average (70% of their mean size), and too low in 16. On the same structures the error was 0.30 eV (55%) in rev-vdW-DF2, 0.28 eV (51%) in RPBE. RPBE has no dispersion term, so can put a state that dispersion binds, as it does a large adsorbed molecule, far too high. The methods' agreement is therefore also counted without it. A value “on a cluster” is a hybrid's on the slab, corrected to the named method on a cluster that is cut from it, and so isn't independent of that hybrid's."], "members": [{"member": "at neighbouring atoms of two dimers in one row (Ge–SiCl₃ and Ge–H)", "r²SCAN+rVV10": 2.87, "CCSD(T) on a cluster": 3.26, "HSE06-D3(BJ)": 2.94, "rev-vdW-DF2": 2.54, "RPBE": 2.49, "ωB97M-V on a cluster": 3.29}, {"member": "at the two atoms of one dimer (Ge–SiCl₃ and Ge–H)", "r²SCAN+rVV10": 2.89, "CCSD(T) on a cluster": 3.17, "HSE06-D3(BJ)": 2.85, "rev-vdW-DF2": 2.54, "RPBE": 2.37, "ωB97M-V": 3.16}], "agreement": {"margin": 0.03, "all methods but CCSD(T) on a cluster and RPBE and ωB97M-V on a cluster": {"on_each_member's_sign": {"agree": 2, "disagree": 0}, "on_each_pair's_order": {"agree": 0, "disagree": 0, "too_close_to_tell": 1}}, "all methods": {"on_each_member's_sign": {"agree": 2, "disagree": 0}, "on_each_pair's_order": {"agree": 0, "disagree": 0, "too_close_to_tell": 1}}, "HSE06-D3(BJ) against r²SCAN+rVV10": {"on_each_member's_sign": {"agree": 2, "disagree": 0}, "on_each_pair's_order": {"agree": 0, "disagree": 0, "too_close_to_tell": 1}, "mean_difference": 0.015, "mean_absolute_difference_as_percent_of_the_mean_size": 1.9, "mean_absolute_difference_in_changes_between_members_as_percent_of_their_mean_size": null}, "rev-vdW-DF2 against r²SCAN+rVV10": {"on_each_member's_sign": {"agree": 2, "disagree": 0}, "on_each_pair's_order": {"agree": 0, "disagree": 0, "too_close_to_tell": 1}, "mean_difference": -0.34, "mean_absolute_difference_as_percent_of_the_mean_size": 11.8, "mean_absolute_difference_in_changes_between_members_as_percent_of_their_mean_size": null}, "CCSD(T) on a cluster against r²SCAN+rVV10": {"on_each_member's_sign": {"agree": 2, "disagree": 0}, "on_each_pair's_order": {"agree": 0, "disagree": 0, "too_close_to_tell": 1}, "mean_difference": 0.335, "mean_absolute_difference_as_percent_of_the_mean_size": 11.6, "mean_absolute_difference_in_changes_between_members_as_percent_of_their_mean_size": null}, "RPBE against r²SCAN+rVV10": {"on_each_member's_sign": {"agree": 2, "disagree": 0}, "on_each_pair's_order": {"agree": 0, "disagree": 0, "too_close_to_tell": 1}, "mean_difference": -0.45, "mean_absolute_difference_as_percent_of_the_mean_size": 15.6, "mean_absolute_difference_in_changes_between_members_as_percent_of_their_mean_size": null}}}, {"quantity": "the reaction energy, in eV", "methods_and_checks": ["Plane-wave PAW DFT on slabs in the DFT code, with no zero-point terms. A learned potential proposed the structures, r²SCAN+rVV10 converged them, and any other method is a single point on those. This sort of step hasn't been checked against measurements. Where 17 of our saddles' energies from the gas were set against experiments, mostly for small molecules on silicon and metals, r²SCAN+rVV10 was off by 0.38 eV on average (70% of their mean size), and too low in 16. On the same structures the error was 0.30 eV (55%) in rev-vdW-DF2, 0.28 eV (51%) in RPBE. RPBE has no dispersion term, so can put a state that dispersion binds, as it does a large adsorbed molecule, far too high. The methods' agreement is therefore also counted without it. A value “on a cluster” is a hybrid's on the slab, corrected to the named method on a cluster that is cut from it, and so isn't independent of that hybrid's."], "members": [{"member": "at neighbouring atoms of two dimers in one row (Ge–SiCl₃ and Ge–H)", "r²SCAN+rVV10": 1.9, "CCSD(T) on a cluster": 1.96, "HSE06-D3(BJ)": 1.89, "rev-vdW-DF2": 1.69, "RPBE": 1.31, "ωB97M-V on a cluster": 2.03}, {"member": "at the two atoms of one dimer (Ge–SiCl₃ and Ge–H)", "r²SCAN+rVV10": 2.14, "CCSD(T) on a cluster": 2.2, "HSE06-D3(BJ)": 2.19, "rev-vdW-DF2": 1.98, "RPBE": 1.6, "ωB97M-V": 2.36}], "agreement": {"margin": 0.03, "all methods but CCSD(T) on a cluster and RPBE and ωB97M-V on a cluster": {"on_each_member's_sign": {"agree": 2, "disagree": 0}, "on_each_pair's_order": {"agree": 1, "disagree": 0}}, "all methods": {"on_each_member's_sign": {"agree": 2, "disagree": 0}, "on_each_pair's_order": {"agree": 1, "disagree": 0}}, "HSE06-D3(BJ) against r²SCAN+rVV10": {"on_each_member's_sign": {"agree": 2, "disagree": 0}, "on_each_pair's_order": {"agree": 1, "disagree": 0}, "mean_difference": 0.02, "mean_absolute_difference_as_percent_of_the_mean_size": 1.5, "mean_absolute_difference_in_changes_between_members_as_percent_of_their_mean_size": 25.0}, "rev-vdW-DF2 against r²SCAN+rVV10": {"on_each_member's_sign": {"agree": 2, "disagree": 0}, "on_each_pair's_order": {"agree": 1, "disagree": 0}, "mean_difference": -0.185, "mean_absolute_difference_as_percent_of_the_mean_size": 9.2, "mean_absolute_difference_in_changes_between_members_as_percent_of_their_mean_size": 20.8}, "CCSD(T) on a cluster against r²SCAN+rVV10": {"on_each_member's_sign": {"agree": 2, "disagree": 0}, "on_each_pair's_order": {"agree": 1, "disagree": 0}, "mean_difference": 0.06, "mean_absolute_difference_as_percent_of_the_mean_size": 3.0, "mean_absolute_difference_in_changes_between_members_as_percent_of_their_mean_size": 0.0}, "RPBE against r²SCAN+rVV10": {"on_each_member's_sign": {"agree": 2, "disagree": 0}, "on_each_pair's_order": {"agree": 1, "disagree": 0}, "mean_difference": -0.565, "mean_absolute_difference_as_percent_of_the_mean_size": 28.0, "mean_absolute_difference_in_changes_between_members_as_percent_of_their_mean_size": 20.8}}}]}